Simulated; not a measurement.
{"formula": "Ni5Ir", "space_group": "P4/mmm", "property": "magnetocrystalline anisotropy and orbital moments", "method": {"name": "r²SCAN with spin–orbit coupling, in the projected form, by second variation, summed by tetrahedra", "program": "dft", "known_error": "On 20 ferromagnetic metals in our tests, given their measured structures and orders, it had the measured easy direction for 16 and the anisotropy constant within a factor of two for 10, but another order can reverse its sign. r²SCAN has no unique form for spins that can tilt. On 60 random magnets with small cells, in the DFT code but with smearing, older PAW data and coarser k-meshes, the spin–orbit part in its multicollinear form, which we trust less, differed from the projected form's by a median of 21%, and had the other sign for 6. In the projected form, second variation came within 10% of self-consistent runs for 56 of the 58 of those that had both."}, "notes": ["With so heavy an element, second variation can be a third off a self-consistent result.", "The anisotropy is for 0 K, and includes the dipolar energy. We haven't tested the orbital moments against measurements.", "An element's sites are numbered as they come in the structure.", "The remaining notes are on the crystal's structure and ground state.", "r²SCAN can give a metal moments that are too large, or that the real one lacks, and can choose the wrong order."], "caution": "Some of these results are doubtful; see the notes after them.", "structure": {"cell": {"a": 2.556, "c": 10.404}, "sites": [["Ni", "1a", 0, 0, 0], ["Ni", "2g", 0, 0, 0.3218], ["Ni", "2h", 0.5, 0.5, 0.1587], ["Ir", "1d", 0.5, 0.5, 0.5]], "relaxed_in": "r²SCAN", "starting_structure": "a calculated one from the Alexandria database"}, "values": {"anisotropy_constant_MJ_per_m3": 0.31, "anisotropy_energy_meV_per_magnetic_atom": 0.022, "easy_axis": "c", "direction_is_clear_of_the_k_point_error": false, "spin_magnetisation_T": 0.74, "orbital_moments_μB": {"spins along c": {"Ni1": 0.06, "Ni2": 0.049, "Ni3": 0.058, "Ir": 0.077}, "spins along a": {"Ni1": 0.053, "Ni2": 0.026, "Ni3": 0.055, "Ir": 0.074}}}, "ground_state": {"method": "r²SCAN", "program": "dft", "energy_above_hull_meV_per_atom": 57, "magnetic_order": "ferromagnetic"}, "notes_on_the_results": {"notes": ["Spin–orbit coupling is added to the collinear state by second variation. In r²SCAN the spin moments within atomic spheres are Ni1 0.83, Ni2 0.79, Ni3 0.84, Ir 0.57 μB. The magnetic atoms are taken to be those of Ni1, Ni2, Ni3 and Ir.", "The easy axis comes out as c. Spins at right angles to it, along a, cost 0.0223 meV per magnetic atom more, so K = 0.315 MJ/m³, to within about 0.241 from the k-points and how they are summed. Within the plane, a is easier than [110] by 0.0269 meV per magnetic atom. K is too near its error, so which direction is easier isn't settled.", "In meV per magnetic atom, the energy along a less that along c is made of +0.0194 from spin–orbit coupling in second variation with smearing, +0.0031 from removing the smearing and −0.0002 from the dipolar fields between the atoms (without a sample's shape). Half the change in each element's spin–orbit energy is Ni −0.0611, Ir −0.0044. That splits what two elements cause together equally between them, and would add up to the first part if second order were exact. Here the shares add up to −0.0654, which is far from it, so they are at best a rough guide to which element causes the anisotropy.", "Orbital moments are means over a site's atoms, projected on orthogonalised (Löwdin) atomic orbitals, in second variation, and positive where parallel to the atom's spin.", "The anisotropy field 2|K|/M would be 1.07 T and the hardness 0.85, but no field, magnetic hardness or energy product is given as a value, since K's sign isn't settled.", "The dipolar part is summed over the spin density of the run without spin–orbit coupling. It leaves out each atom's field on itself, taking an atom to be all the points that lie nearest to it. With touching spheres as the atoms, it would be −0.0001 meV per magnetic atom, in place of −0.0002.", "In its projected form, r²SCAN sees the spin density only along the direction that is being tested, so a tilt of the spins away from that direction has no exchange field.", "By the DFT code's own check, second variation's spin–orbit part may be off even in sign, through terms of higher order in the coupling or too coarse a k-mesh.", "The finest k-mesh has 17,496 points. The directions' energies are summed on it by tetrahedra, which have no smearing but converge more slowly with the k-mesh. The density, the spin and orbital moments and the elements' shares have a Gaussian smearing of 0.1 eV. The PAW data and the cutoff, of 627 eV, are the defaults of the DFT code.", "The remaining notes are on the crystal's structure and ground state.", "Another structure of this formula, one from Alexandria in space group C2/m, lies 42 meV per atom below the crystal."]}, "run_times": {"this_property": ["r²SCAN single point (6 atoms, 648 k-points, spin-polarised): 48 s on 4 vCPUs (Intel Xeon).", "NumPy and SciPy, dipolar sum over the spin density: 6 s on 4 vCPUs (Intel Xeon).", "r²SCAN single point with force-theorem magnetic anisotropy, continued from the converged state, 2 runs (6 atoms, 648 k-points, spin-polarised): 5.2 min (5,184-point k-mesh for the non-self-consistent bands) and 13 min (17,496-point k-mesh for the non-self-consistent bands) on 4 vCPUs (Intel Xeon).", "Together these used 77 vCPU-minutes."]}}